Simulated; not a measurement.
{"property": "core-level binding energies and their shifts (XPS)", "surface": "bare Ir(111)", "species": "tBuNH2 (tert-butylamine), adsorbed whole. Its N is bonded to 1 Ir of the surface.", "structure_from": "r²SCAN+rVV10 in our DFT code relaxed it, after a search with a learned potential. It's the lowest structure found in which the adsorbate stays whole, and its reactions, which may lead lower, weren't searched for. In that functional it lies at -1.74 eV from the clean slab and the free adsorbate.", "series": ["Core levels after adsorption of ammonia and the primary amines, RNH2, on bare Ir(111), changing the group R", "Core levels after adsorption of tBuNH2 on the close-packed faces of bare metals, changing the metal"], "slab": "The slab was cut from the bulk crystal, with 4 atomic layers. The lowest 2 are held at the bulk's places. Here its cell has 64 Ir, 4 C, N and 11 H in all, on 1.02 nm², which makes 0.98 of the added species per nm².", "definition": "A binding energy is the energy that takes one electron out of that atom's core shell, with the other electrons relaxed and the nuclei held, as in the main line of an X-ray photoelectron spectrum (XPS). It counts from the Fermi level. For a shift from a gas, the clean face's work function is added. A shift is this line less the other, so that a positive one is a higher binding energy. Its initial-state part is the change in the depth of the shell's Kohn–Sham level without a hole, and its final-state part is the rest, which is negative where the hole is better screened. Satellites, multiplets and vibrations are left out.", "method": "Plane-wave PAW DFT in VASP 6.6.1, in r²SCAN, RPBE and PBEsol, all on that one structure, with a cutoff of 450 eV, real-space projectors, Gaussian smearing of 0.15 eV, a shifted 3×3 mesh, and the Coulomb kernel cut off across the vacuum. The PAW files are Ir, C, N_GW and H. Each energy is the difference of two self-consistent total energies, with and without the hole (ΔSCF). The hole is spherical and has no spin, and the rest of the core is frozen. The runs have no spin. The electron goes to the Fermi level. Our own classical correction, for a charge and its mirror image with the calculated dipole, takes out the repulsion of the hole's periodic images. Charges are Bader's, from critic2, and count the hole's own. They're only a rough guide to a shift, since a hole makes its atom's basin swell, and the border between two atoms of one element moves easily. So a species' gain of Bader electrons overstates what the hole draws from the slab, most of all where its atom is bonded to the surface. A bond here is a distance within about 0.4 Å of the sum of two covalent radii.", "scale": "The calculation gives only differences, so each functional is made to match one measured line of each element, which no shift depends on: N 1s at 405.52 eV in NH3 gas (as given by Jana and Herbert, 2023); C 1s at 290.84 eV in CH4 gas (as given by Wang and Chong, 2025); Ir 4f7/2 at 60.8 eV from the Fermi level in iridium (as given by the X-Ray Data Booklet).", "known_errors": "Our lab check was on faces of metals, clean and with atoms or small molecules. r²SCAN missed 19 measured shifts of the substrate's own top atoms by 0.07 eV on average, or 20% of their mean size (RPBE by 0.06 eV and PBEsol by 0.06 eV), and by 0.1 at most, and had the right sign in 15 of the 15 of 0.2 eV or more. It missed 34 binding energies by 0.20 eV on average, or 0.05% (RPBE by 0.26 eV and PBEsol by 0.27 eV), and by 0.7 at most. In a change of those from one species or surface to another it missed by 0.29 eV, or 23% of the changes' mean size. That met our own marks. It had no case like this one, with such a species on this sort of substrate, so these values' errors may be larger. On the molecules by which we chose the PAW files, r²SCAN's shifts differed on average from those of all-electron PySCF, whose whole core relaxes, by 0.04 eV for N (1%; 8 molecules; 0.02 eV in the final-state part alone) and 0.05 eV for C (1%; 10 molecules; 0.03 eV in the final-state part alone). No all-electron calculation has tested the frozen core of Ir. In tests on Al, Cu or Ru, a line moved by 0.02 eV on average and 0.07 at most with the holes twice as far apart, at the same coverage (6 holes, in PBEsol); by 0.01 eV on average and 0.02 at most with a finer k-mesh (6 holes, in PBEsol); by 0.04 eV on average and 0.14 at most with a cutoff of 600 eV and exact projectors (6 holes, in r²SCAN). At the top of a tall species the holes' distance moved one by 0.11 eV. No thicker slab of a metal was tested. No shift of a surface species from a free molecule was checked against measurements, and such a one also has the error of the face's vacuum level. The lines are for this coverage, and include the field of the species in the other cells. In three PBEsol tests outside metals, a quarter of the coverage moved a line by 0.14 to 0.37 eV, or 14 to 27% of the species' change to the vacuum level. A line also depends on its structure: bonds 0.02 Å shorter moved one molecule's Hf 4f by 0.22 eV.", "substrate": {"about": "Its own lines are of a hole in a supercell of 64 atoms of the bulk crystal, at the slab's calculated lattice. The scales' crystals have lattices of their own, so even a pure metal's line can differ a little from the one that sets its scale.", "binding_energy_eV": {"Ir 4f7/2": {"r²SCAN": 60.81, "RPBE": 60.81, "PBEsol": 60.81}}, "clean_face's_work_function_eV": {"r²SCAN": 5.56, "RPBE": 5.35, "PBEsol": 5.64}, "work_function_with_the_species_in_r²SCAN_eV": 4.12}, "lines": [{"line": "N 1s", "atom": "N1", "which_is": "N in tBuNH2, bonded to 2 H and C, and to Ir of the surface", "atoms_like_it_with_itself": 1, "bond_lengths_ang": {"H": [1.02, 1.02], "C": [1.51], "surface Ir": [2.17]}, "height_over_the_clean_face's_outermost_heavy_atom_ang": 2.3, "binding_energy_eV": {"r²SCAN": 399.52, "RPBE": 399.57, "PBEsol": 399.54}, "shifts": [{"from": "free tBuNH2's N bonded to 2 H and C", "eV": {"r²SCAN": 0.55, "RPBE": 0.43, "PBEsol": 0.61}, "initial-state_part_in_r²SCAN_eV": 3.68, "final-state_part_in_r²SCAN_eV": -3.13}], "in_r²SCAN": {"bader_charge_without_and_with_the_hole_e": [-1.1, -1.24], "species'_gain_of_bader_electrons_with_the_hole": 0.49, "correction_for_the_hole's_images_already_included_eV": -0.04}}, {"line": "C 1s", "atom": "C2", "which_is": "C in tBuNH2, bonded to N and 3 C", "atoms_like_it_with_itself": 1, "bond_lengths_ang": {"N": [1.51], "C": [1.52, 1.52, 1.53]}, "height_over_the_clean_face's_outermost_heavy_atom_ang": 3.4, "binding_energy_eV": {"r²SCAN": 286.1, "RPBE": 286.13, "PBEsol": 286.13}, "shifts": [{"from": "free tBuNH2's C bonded to N and 3 C", "eV": {"r²SCAN": 0.19, "RPBE": 0.05, "PBEsol": 0.16}, "initial-state_part_in_r²SCAN_eV": 2.19, "final-state_part_in_r²SCAN_eV": -2.0}], "in_r²SCAN": {"bader_charge_without_and_with_the_hole_e": [0.34, -0.73], "species'_gain_of_bader_electrons_with_the_hole": 0.39, "correction_for_the_hole's_images_already_included_eV": -0.14}}, {"line": "C 1s", "atom": "C3", "which_is": "C in tBuNH2, bonded to 3 H and C", "atoms_like_it_with_itself": 3, "bond_lengths_ang": {"H": [1.09, 1.09, 1.1], "C": [1.52]}, "height_over_the_clean_face's_outermost_heavy_atom_ang": 3.3, "binding_energy_eV": {"r²SCAN": 284.35, "RPBE": 284.41, "PBEsol": 284.28}, "shifts": [{"from": "free tBuNH2's C bonded to 3 H and C", "eV": {"r²SCAN": -0.44, "RPBE": -0.57, "PBEsol": -0.46}, "initial-state_part_in_r²SCAN_eV": 1.72, "final-state_part_in_r²SCAN_eV": -2.16}], "in_r²SCAN": {"bader_charge_without_and_with_the_hole_e": [-0.01, -1.11], "species'_gain_of_bader_electrons_with_the_hole": 0.34, "range_of_the_like_atoms'_initial-state_shifts_from_this_one_eV": [0.0, 0.28], "correction_for_the_hole's_images_already_included_eV": -0.12}}, {"line": "Ir 4f7/2", "atom": "Ir4", "which_is": "surface Ir bonded to 9 Ir, and to N of the species", "atoms_like_it_with_itself": 1, "bond_lengths_ang": {"Ir": "2.72 to 2.75", "species N": [2.17]}, "height_over_the_clean_face's_outermost_heavy_atom_ang": 0.1, "binding_energy_eV": {"r²SCAN": 60.67, "RPBE": 60.66, "PBEsol": 60.67}, "shifts": [{"from": "the substrate's own line", "eV": {"r²SCAN": -0.14, "RPBE": -0.15, "PBEsol": -0.14}, "initial-state_part_in_r²SCAN_eV": -0.23, "final-state_part_in_r²SCAN_eV": 0.09}], "in_r²SCAN": {"bader_charge_without_and_with_the_hole_e": [0.11, -0.05], "correction_for_the_hole's_images_already_included_eV": 0.0}}], "agreement_of_the_functionals": {"shifts_whose_sign_they_agree_on": 3, "shifts_whose_sign_they_disagree_on": 0, "other_shifts_within_0.1_eV_of_zero_in_one_or_more": 1, "their_mean_span": "0.11 eV, or 35% of the shifts' mean size"}, "clean_face's_top_atoms'_binding_energies_in_r²SCAN_eV": ["Ir bonded to 9 Ir, 0.0 Å deep: 60.34", "Ir bonded to 12 Ir, 2.2 Å deep: 60.96"], "structure": {"about": "In Å, with z along the outward normal. The atoms with lines are numbered, and the rest of the species and the slab's nearest atoms follow.", "cell_ang": [[10.844, 0.0, 0.0], [-5.422, 9.391, 0.0], [0.0, 0.0, 23.0]], "atoms": ["N1 0.00 0.00 0.00", "C2 0.01 -1.02 1.12", "C3 1.26 -1.87 1.02", "Ir4 0.00 -0.27 -2.15", "C 0.01 -0.21 2.42", "C -1.25 -1.86 1.04", "H 0.90 0.43 2.48", "H -0.87 0.43 2.49", "H 0.02 -0.88 3.27", "H 1.33 -2.52 1.89", "H 1.24 -2.51 0.13", "H 2.16 -1.26 0.97", "H -2.15 -1.25 1.00", "H -1.30 -2.52 1.91", "H -1.24 -2.50 0.14", "H -0.81 0.60 0.13", "H 0.81 0.61 0.13", "Ir 1.37 -2.62 -2.27", "Ir -1.37 -2.62 -2.27", "Ir 0.00 -1.81 -4.41", "Ir 1.35 0.52 -4.41", "Ir 2.74 -0.25 -2.27", "Ir 1.36 2.12 -2.27", "Ir -2.74 -0.26 -2.27", "Ir -1.35 0.52 -4.41", "Ir -1.36 2.12 -2.27"]}, "run_times": ["the ground state of a slab in VASP, in PBEsol and then RPBE and then r²SCAN (80 atoms): 1,285 s on 16 vCPUs (AMD EPYC).", "a core hole of a slab in VASP, in PBEsol and then RPBE and then r²SCAN, 4 runs (80 atoms): 1,690 to 2,975 s each on 16 vCPUs (AMD EPYC)."]}